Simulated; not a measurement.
{"formula": "Ce2HfSe5", "space_group": "Pnma", "property": "effective masses", "method": {"name": "r²SCAN without spin–orbit coupling or phonons, as the bare bands' conductivity masses, averaged over each edge's carriers at 300 K", "program": "The DFT code and BoltzTraP2 26.3.1", "known_error": "We have no test on magnets or on bands as narrow as its holes', whose masses depend strongly on the functional, and whose real carriers often hop as small polarons."}, "notes": ["A carrier's mass is the harmonic mean over directions.", "The distance to the next band is the least at one k-point, among the states within 0.1 eV of the edge.", "A density-of-states mass is that of one band with both spins which would hold as many carriers.", "The moments are held in their order, which a real crystal may have lost at 300 K. Another order, even of nearly the same energy, can halve or double a heavy mass.", "The remaining notes are on the crystal's structure and ground state.", "r²SCAN leaves the 4f electron of trivalent Ce at the Fermi level, which can make an insulator a metal. A partly filled 4f shell has several states in r²SCAN, and a calculation can end in one that is up to 0.1 eV per atom above the lowest.", "Beside the open 4f shell of trivalent Ce, Eu or Yb, the gap in r²SCAN usually opens at the 4f levels, and was 4 to 8 times too narrow in our tests on five oxides.", "r²SCAN can choose the wrong magnetic order, or give one to a crystal that really has none."], "caution": "Some of these results are doubtful; see the notes after them.", "values": {"electron_mass_mₑ": 1.2, "electron_masses_by_direction_mₑ": {"along b": 0.86, "along c": 1.3, "along a": 1.7}, "electron_density_of_states_mass_mₑ": 0.66, "effective_density_of_conduction_states_at_300_K_per_cm3": 1.3e+19, "conduction_bottom_at": "Γ", "distance_to_the_next_conduction_band_of_its_spin_eV": 0.12, "distance_to_the_conduction_bottom_of_the_other_spin_eV": 0.27, "hole_mass_mₑ": 13, "hole_masses_by_direction_mₑ": {"along b": 6.4, "along c": 25, "along a": 32}, "hole_density_of_states_mass_mₑ": 5.4, "effective_density_of_valence_states_at_300_K_per_cm3": 3.1e+20, "valence_top_at": "Γ", "distance_to_the_next_valence_band_of_its_spin_eV": 0.0, "distance_to_the_valence_top_of_the_other_spin_eV": 0.37}, "structure": {"cell": {"a": 12.106, "b": 8.416, "c": 7.745}, "sites": [["Ce", "8d", 0.1753, 0.0009, 0.0409], ["Hf", "4c", 0.4924, 0.25, 0.0747], ["Se", "4c", 0.2063, 0.25, 0.3277], ["Se", "4c", 0.3148, 0.25, 0.8502], ["Se", "4c", 0.4941, 0.25, 0.4439], ["Se", "8d", 0.0808, 0.0362, 0.6696]], "relaxed_in": "r²SCAN", "starting_structure": "a calculated one from the Materials Project"}, "ground_state": {"method": "r²SCAN", "program": "dft", "energy_above_hull_meV_per_atom": 0, "magnetic_order": "ferromagnetic", "kind_of_order_is_decided_in_this_method": false}, "notes_on_the_results": {"notes": ["The gap of these bands, 0.55 eV, is well under HSE06's, 1.33, so their edges may be other states than the real ones, or have other shapes.", "The conduction band may be cerium's 4f, which r²SCAN misplaces.", "The remaining notes are on the crystal's structure and ground state.", "The magnetic order is undecided, since the lowest states are too close to rank with confidence.", "The gap depends on the order: in r²SCAN and on the same k-points, another state, with a net moment of 1.0 μB per formula unit, has a gap that is 0.07 eV wider."]}, "run_times": {"this_property": ["r²SCAN single point with band energies, with its SCF unconverged, 16 runs (32 atoms, 64 k-points, spin-polarised): from 11 min (bands at 84 k-points) to 40 min (bands at 160 k-points) on 16 vCPUs (Intel Xeon), summing to 7.5 h.", "r²SCAN single point with band energies, 8 runs (32 atoms, 64 k-points, spin-polarised): from 23 min (bands at 20 k-points) to 55 min (bands at 160 k-points) on 32 vCPUs (Intel Xeon), summing to 5.1 h.", "BoltzTraP2, band interpolation and Boltzmann transport (32 atoms, 36 bands, 182 irreducible k-points): 7 s on 4 vCPUs (AMD EPYC).", "Together these used 284 vCPU-hours."]}}